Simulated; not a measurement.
{"formula": "YNi2Ga3", "space_group": "P6/mmm", "property": "electric field gradients and quadrupole couplings", "method": {"name": "r²SCAN", "program": "our DFT code", "known_error": "In our tests on 74 crystals, 83 quadrupole couplings of various elements lay typically 10% from the measured ones, and within 25% four times in five, though small ones can be far off."}, "notes": ["The gradients are for atoms at rest. Vzz is the tensor's principal value of largest size. A coupling is the size of eQVzz/h, for the isotope's tabulated quadrupole moment Q (Stone, IAEA, INDC(NDS)-0833, 2021). A site's number counts its element's sites in the structure's order.", "The gradient at Ni is less sure than the known error says. In our repeats of gradients over 0.3 × 10²¹ V/m² that passed our other checks, our DFT code's and VASP's sizes differed by over a quarter at 17 of 48 sites of Ni and 12 of 44 of Ir, against 4% of all others."], "caution": "Some of these results are doubtful; see the notes after them.", "structure": {"cell": {"a": 8.934, "c": 4.024}, "sites": [["Y", "1a", 0, 0, 0], ["Y", "2d", "1/3", "2/3", 0.5], ["Ni", "6l", 0.1827, 0.3654, 0], ["Ga", "3f", 0.5, 0, 0], ["Ga", "6k", 0.2921, 0, 0.5]], "relaxed_in": "r²SCAN", "starting_structure": "a calculated one from the Open Quantum Materials Database"}, "values": {"sites": {"Y1": {"Vzz_1e21_V_per_m2": 12.4, "asymmetry": 0.0}, "Y2": {"Vzz_1e21_V_per_m2": -2.18, "asymmetry": 0.0}, "Ni": {"Vzz_1e21_V_per_m2": -2.07, "asymmetry": 0.08, "isotope": "61Ni", "quadrupole_coupling_size_MHz": 8.09, "highest_NQR_line_MHz": 4.05}, "Ga1": {"Vzz_1e21_V_per_m2": 7.56, "asymmetry": 0.69, "Vzz_axis": "along c", "isotope": "69Ga", "quadrupole_coupling_size_MHz": 31.3, "highest_NQR_line_MHz": 16.8}, "Ga2": {"Vzz_1e21_V_per_m2": 7.29, "asymmetry": 0.77, "Vzz_axis": "at right angles to c", "isotope": "69Ga", "quadrupole_coupling_size_MHz": 30.1, "highest_NQR_line_MHz": 16.5}}}, "ground_state": {"method": "r²SCAN", "program": "our DFT code", "energy_above_hull_meV_per_atom": 8, "magnetic_order": "none"}, "notes_on_the_results": {"notes": ["By Löwdin's projections, Ga1's p orbital along the axis of Vzz holds 0.70 electrons, and the two across it 0.90 each on average; Ga2's p orbital along the axis of Vzz holds 0.75 electrons, and the two across it 0.86 each on average. These counts move charge from anions to cations, so they compare only between sites with like neighbours, and to about 0.03 electron. In our tests an imbalance of under 0.2 electron followed the gradient poorly.", "At Y1, Y2 and Ni, a coarser mesh of k-points may change the gradient by up to a quarter, or by 0.04 × 10²¹ V/m² where it is small."]}, "run_times": {"this_property": ["Our DFT code, r²SCAN single point with electric field gradients (18 atoms, 784 k-points): 24 s on 16 vCPUs (Intel Xeon).", "Our DFT code, r²SCAN single point with electric field gradients (18 atoms, 432 k-points): 30 s on 4 vCPUs (AMD EPYC).", "Our DFT code, r²SCAN single point (18 atoms, 432 k-points): 1.9 min on 4 vCPUs (Intel Xeon).", "Together these used 16 vCPU-minutes."]}}